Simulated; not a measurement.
{"formula": "Ga2O3", "space_group": "Pbcn", "property": "point defect", "of": {"defect": "interstitial H"}, "method": {"name": "r²SCAN supercell at one k-point, searched from several starting structures in PBEsol, corrected for its size, and set against HSE06's band edges", "program": "VASP 6.6.1, with our DFT code for the band edges and the permittivity, and pydefect 0.10.1 for the correction", "known_error": "Hydrogen's levels were 0.07 eV from measured ones on average in eight semiconductors, though in wide gaps it came out deep where a shallow state is also seen; formation energies were 0.5 eV off for Schottky and Frenkel pairs, nearly all in halides, and a like calculation of neutral oxygen vacancies was 0.8 eV off."}, "notes": ["Charges from +1 to −1 were calculated, in a supercell of 80 atoms whose images lie 10.0 Å apart. There, at one mean-value k-point, away from Γ, VASP relaxed 13 defect structures with PBEsol, and then, with r²SCAN, the best at each charge that the defect held. A relaxation stops, often at its first step in the second functional, once it is predicted to gain under 4 meV more in the first or 8 meV in the second, and that gain is counted. One that runs out of steps may have up to 50 meV left. The size correction (after Kumagai and Oba) uses a static permittivity of 13.2 to 19.3 by axis.", "Only its likeliest places were calculated, so a lower one may have been missed. Only the nearest neighbours are listed, so longer bonds may be left out. HSE06 often makes so wide a gap too narrow, by a few tenths of an eV or, in the widest, by over 2 eV, so levels may lie further from one edge or both than is given, and one just inside the true gap may be missed. The edges' error also passes into the formation energies of charged states, and of those with a shallow or localised carrier.", "The remaining notes are on the crystal's structure and ground state.", "The gap in r²SCAN is typically 20 to 30% too narrow, by our tests."], "caution": "Some of these results are doubtful; see the notes after them.", "values": {"host_band_gap_eV": 4.3, "stable_charges": [1, 0], "transition_levels": [{"charges": "+1/0", "above_valence_band_eV": 4.28, "below_conduction_band_eV": 0.01, "kind": "shallow donor"}], "formation_energy_with_fermi_level_at_valence_band_top_eV": {"+1": -1.42, "0": 2.86}, "formation_energy_with_fermi_level_in_mid_gap_eV": 0.73, "growth_for_these_energies": {"favours_the_defect": "most", "chemical_potentials_from_elements_at_0_K_eV": {"H": -1.01}, "in_equilibrium_with": ["solid GaO from our own calculations", "solid Ga₅O₇(OH) (structure by analogy)"]}}, "structure": {"cell": {"a": 7.351, "b": 4.996, "c": 5.11}, "sites": [["Ga", "8d", 0.1138, 0.2473, 0.0286], ["O", "4c", 0, 0.9525, 0.25], ["O", "8d", 0.1538, 0.3925, 0.3971]], "relaxed_in": "r²SCAN", "starting_structure": "a calculated one from the Materials Cloud three-dimensional crystals database, as copied in the data set Massive Atomic Diversity"}, "ground_state": {"method": "r²SCAN", "program": "our DFT code", "energy_above_hull_meV_per_atom": 77, "magnetic_order": "none"}, "notes_on_the_results": {"notes": ["Aligned by the mean electrostatic potential, HSE06's valence-band top lies 0.80 eV below r²SCAN's, and its conduction-band bottom 0.26 eV above r²SCAN's, whose gap is 3.24 eV with the supercell's settings. Unless it is said below, a deep level stays put while those edges move, so its depth changes by that edge's shift.", "The level (+1/0) is shallow: no deeper state of its electron was found by a search that began in PBEsol, and a hydrogen-like model with a calculated band mass of 0.24 free-electron masses binds it by roughly 0.013 eV.", "At a charge of +1, it has 1 O at 1.03 Å.", "From H₂ gas at 1000 K and 1 bar, whatever else that would form, H⁺ costs −1.73 eV with the Fermi level at the valence-band top.", "With the Fermi level at the valence-band top, the formation energy is 8.25 eV at a charge of −1. By these runs that charge is never stable, and in a larger cell the defect may not keep it.", "H₂ and O₂ are taken as no richer than at 1000 K and 1 bar, and all else is at 0 K. Steam and hydrogen's other gaseous compounds are counted only as solids at 0 K, so in a crystal that hydrogen reduces easily the true formation energy is higher. With the Fermi level less than 1.42 eV above the valence-band top its energy is below zero, so it would form until it had pushed the Fermi level back.", "The remaining notes are on the crystal's structure and ground state.", "The crystal lies 77 meV per atom above another structure of this formula, a measured one (COD 2004987) in space group C2/m."]}, "run_times": {"this_property": ["Our DFT code, r²SCAN single point (20 atoms, 75 k-points): 8 s on 4 vCPUs (AMD EPYC).", "Our DFT code, HSE06 single point with band energies (20 atoms, 36 k-points, bands at 4 k-points): 67 s on 16 vCPUs (AMD EPYC).", "Our DFT code, r²SCAN single point with band energies (20 atoms, 96 k-points, bands at 4 k-points): 11 s on 4 vCPUs (AMD EPYC).", "Our DFT code, r²SCAN DFPT Γ-point phonons, permittivity and Born charges with their ground state (20 atoms, 75 k-points, further k-points of its own for the field's response): 37 s on 16 vCPUs (AMD EPYC).", "pydefect, finite-size charge corrections, 13 runs: 2 to 3 s each on 4 vCPUs (AMD EPYC), summing to 33 s.", "Its runs, timed or not, include those on the perfect crystal, and any on an element, but not those behind its hull of competing phases."]}}